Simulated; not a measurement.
{"subject": "Diffusion of one Ga adatom on fcc Co(111)", "series": ["Adatoms on fcc Co(111), in which the adatom changes", "Ga adatoms on metals' close-packed faces, in which the substrate's metal changes"], "substrate": "The cell has Co₆₄ and one adatom, in 10.06 × 10.06 Å at 60°, and is 21.9 Å high. It was cut from the fcc crystal (a = 3.557 Å in RPBE), with close-packed rows along x, and its lowest 32 atoms are held. In RPBE the slab's moments of over 0.3 μB are all parallel. The clean slab was relaxed in each semilocal method, also from one random shake, which found nothing lower by over 0.02 eV. No other reconstruction was tried, whatever the real face does.", "method": {"RPBE": "Plane-wave PAW in the DFT code, with a cutoff of 420 eV (the middle of a smooth one), 3 × 3 k-points centred on Γ, Gaussian smearing of 0.15 eV extrapolated to zero, and a dipole correction. Spin is collinear, with a free moment. Each site and saddle is converged to 0.03 eV/Å on DFT's own forces, and each saddle's DFT curvature along its path is negative or nearly zero, unless a doubt says otherwise. Forces had an SCF tolerance of 1e-6 eV an atom, which is looser than the default. Each energy had the default, and the program's search for lower electronic states. In a magnetic slab that search keeps the order of the slab's moments.", "r²SCAN+rVV10": "Converged in the same way at its own lattice constant (-1.5%), with a cutoff of 510 eV. Its points began at RPBE's, and it had no search of its own for other sites or paths.", "search": "The learned potential PET-OMat-S v1.0.0, corrected to this case's 13 RPBE points, proposed the structures. From 6 unlike places it found 2 sites and traced 2 paths between sites, and 4 exchanges with one surface atom, of which DFT followed the lowest if it came within about 0.6 eV of the hops. Every energy here is DFT's, but which sites a saddle joins, and the stability of each point in other directions, rest on that corrected potential. An exchange that DFT didn't follow can still end far below the adatom's lowest site.", "left_out": "The energies have no zero-point or thermal part, and no spin–orbit coupling. The cell is neutral, and the surface has no defects but those named."}, "known_errors": ["Against 87 measured barriers on flat faces, mostly of metals, r²SCAN+rVV10's median error is 26% (0.08 eV), more often too high than too low, which misses our mark of 20%. Between cases that share an adatom or a substrate and differ by over 0.1 eV, it has the right order in 169 of 186 pairs, with a mean error of 47% of the mean difference. The measurements have errors too, and those of different laboratories sometimes differ severalfold. On the 67 that all three have, the median errors are 25% in r²SCAN+rVV10, 26% in PBEsol and 19% in RPBE.", "Against 26 measured adsorption energies of metal atoms, nearly all on metals, r²SCAN+rVV10's median error is 26% (0.53 eV; always guessing the measured median gives 15%), and it binds too strongly in 21. That misses our mark of 10%.", "A harder search from other starts, begun on another potential, was made for 24 random cases of this sort. It changed none of 31 barriers by over 0.03 eV, and 2 more had a value in only one of the searches. Rearranged structures are only met by chance, and it met one over 0.1 eV below the usual search's lowest in 1 of those cases. In one its lowest site was 1.6 eV (20%) higher.", "In 15 random cases on flat metals, two more layers with a finer k-mesh and more vacuum changed barriers by a mean of 0.01 eV (2% of their mean size) and at most 0.03 eV, and adsorption energies by a mean of 0.04 eV (1% or less of their mean size) and at most 0.14 eV. In 1 case the larger cell gave no barrier. In one more the two cells' lowest sites were unlike structures, 2.8 eV apart.", "In 11 random cases on flat metals, a wider cell changed barriers by a mean of 0.01 eV (3% of their mean size) and at most 0.07 eV, and adsorption energies by a mean of 0.04 eV (1% of their mean size) and at most 0.11 eV. In one more the two cells' lowest sites were unlike structures, 1.1 eV apart."], "meanings": "An adsorption energy is from the clean slab and the free atom, and is negative where the atom binds. A barrier for hopping is the highest saddle on the lowest route that was found from the adatom's lowest site to a copy of it, less that site's energy. A structure counts as rearranged, and not as a site, if an atom of the slab has left its place, or if the adatom lies over 2 Å below where it would touch the slab from above (by covalent radii).", "energies_eV": {"barrier for hopping, in the easiest direction": {"RPBE": 0.043, "r²SCAN+rVV10": 0.153}, "adsorption energy": {"RPBE": -2.673, "r²SCAN+rVV10": -3.578}}, "rates_per_second": {"about": "At 25, 100, 250 and 400 °C, for crossing one copy of that saddle from the site that its barrier counts from, by transition-state theory with no tunnelling or recrossing. Every method takes RPBE's prefactors, which treat the adatom alone, on a held slab, as a quantum harmonic oscillator. The prefactors haven't been checked against measurements, and an error of 0.1 eV in a barrier changes a rate 49-fold at 25 °C and 5.6-fold at 400 °C.", "hopping, in the easiest direction": {"prefactor": "1.2e12, 1.2e12, 1.2e12, 1.2e12 (from vibrations of 1.6, 1.6 and 3.8 THz at the site, and 2.1 and 3.7 THz across the saddle)", "RPBE": "2.2e11, 3.1e11, 4.6e11, 5.6e11", "r²SCAN+rVV10": "3.1e9, 1.0e10, 4.0e10, 8.5e10"}}, "routes_in_RPBE": {"barrier for hopping, in the easiest direction": "Routes of this height span the whole plane. On the corrected potential one of them has 2 moves, of 1.5 and 1.4 Å, and advances by (-2.5, 0.0) Å."}, "sites_and_saddles_in_RPBE": {"lowest site": {"place": "an fcc hollow (above no atom of the second layer)", "nearest_neighbours_A": "3 Co at 2.50", "height_over_the_clean_slab's_outermost_atom_A": 2.04, "most_displaced_atom_of_the_slab": "Co, by 0.02 Å", "adatom's_Bader_charge_e": 0.25, "adatom's_Hirshfeld_moment_muB_along_the_top_layer's": -0.12, "change_in_the_work_function_eV": -0.31, "atoms_around_the_adatom_A": "Ga 0.00 0.00 0.00; Co -1.27 -0.73 -2.02; Co 1.28 -0.73 -2.02; Co 0.00 1.47 -2.02; Co 0.00 -2.90 -2.03; Co -2.51 1.45 -2.03; Co 2.51 1.45 -2.03"}, "saddle of the hop": {"energy_over_the_lowest_site_eV": 0.043, "place": "a bridge", "nearest_neighbours_A": "2 Co at 2.44, 1 Co at 2.84", "height_over_the_clean_slab's_outermost_atom_A": 2.06, "most_displaced_atom_of_the_slab": "Co, by 0.04 Å", "adatom's_Bader_charge_e": 0.26, "adatom's_Hirshfeld_moment_muB_along_the_top_layer's": -0.14, "change_in_the_work_function_eV": -0.31, "adatom's_rough_share_of_the_motion_along_the_path": 0.99, "atoms_around_the_adatom_A": "Ga 0.00 0.00 0.00; Co 0.50 -1.21 -2.06; Co -0.80 1.04 -2.06; Co 1.73 1.00 -2.03; Co -2.01 -1.16 -2.03; Co 0.48 3.18 -2.05; Co 3.00 -1.18 -2.05; Co -3.29 1.00 -2.06; Co -0.78 -3.35 -2.06; Co 0.48 0.28 -4.03"}, "other site 1": {"energy_over_the_lowest_site_eV": 0.034, "place": "an hcp hollow (above an atom of the second layer)", "nearest_neighbours_A": "1 Co at 2.50, 2 Co at 2.51", "height_over_the_clean_slab's_outermost_atom_A": 2.03, "most_displaced_atom_of_the_slab": "Co, by 0.03 Å", "adatom's_Bader_charge_e": 0.25, "adatom's_Hirshfeld_moment_muB_along_the_top_layer's": -0.14, "change_in_the_work_function_eV": -0.3, "atoms_around_the_adatom_A": "Ga 0.00 0.00 0.00; Co 0.01 -1.46 -2.03; Co -1.27 0.75 -2.03; Co 1.28 0.75 -2.03; Co -2.50 -1.43 -2.02; Co 2.51 -1.44 -2.02; Co 0.01 2.91 -2.02; Co 0.01 0.01 -4.01"}}, "clean_surface": {"work_function_eV": {"RPBE": 4.82, "r²SCAN+rVV10": 5.2}, "top_layer's_d_band_centre_from_the_Fermi_level_eV": {"RPBE": {"Co": -1.34}}, "largest_Hirshfeld_moment_of_an_atom_muB": {"RPBE": 1.76, "r²SCAN+rVV10": 1.86}}, "free_atom": {"moment_muB": {"RPBE": 1.0, "r²SCAN+rVV10": 1.0}}, "run_times": ["r²SCAN+rVV10 relaxation of a bulk metal in the DFT code (1 atoms): 13 s on 8 vCPUs (AMD EPYC).", "r²SCAN+rVV10 relaxation of a clean slab (64 atoms): 470 s on 16 vCPUs (AMD EPYC).", "RPBE relaxation of a bulk metal in the DFT code (1 atoms): 6 s on 8 vCPUs (AMD EPYC).", "RPBE relaxation of a clean slab, 2 runs (64 atoms): 52 to 285 s each on 16 vCPUs (Intel Xeon).", "search for sites and paths on the learned potential PET-OMat-S v1.0.0 (65 atoms): 120 s on 8 vCPUs (Intel Xeon).", "RPBE single points that steer the search in the DFT code, 3 runs (65 atoms): 13 to 17 s each on one H100.", "search for sites and paths on the learned potential PET-OMat-S v1.0.0, corrected to the DFT points so far, 2 runs (65 atoms): 92 to 154 s each on 8 vCPUs (Intel Xeon).", "RPBE points that settle a minimum, and its search for lower states, in the DFT code, 2 runs (65 atoms): 25 to 27 s each on one H100.", "RPBE points that settle a saddle, and its search for lower states, in the DFT code (65 atoms): 41 s on one H100.", "RPBE single point of a clean slab, with the search for lower states, in the DFT code (64 atoms): 154 s on 16 vCPUs (AMD EPYC).", "RPBE states of a free atom in the DFT code (1 atoms): 42 s on 8 vCPUs (AMD EPYC).", "RPBE single points for the adatom's vibrations in the DFT code, 2 runs (65 atoms): 25 s each on one H100.", "r²SCAN+rVV10 single point of a clean slab, with the search for lower states, in the DFT code (64 atoms): 532 s on 16 vCPUs (Intel Xeon).", "r²SCAN+rVV10 states of a free atom in the DFT code (1 atoms): 92 s on 8 vCPUs (AMD EPYC).", "r²SCAN+rVV10 points that settle a minimum, and its search for lower states, in the DFT code, 2 runs (65 atoms): 37 to 42 s each on one H100.", "r²SCAN+rVV10 points that settle a saddle, and its search for lower states, in the DFT code (65 atoms): 66 s on one H100."]}